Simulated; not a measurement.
{"formula": "BiAuCl6", "space_group": "P-1", "property": "surface energy and band edges", "of": {"face": "(1 0 1)", "termination": "Cl, with Cl at 0.35 Å and 4 Cl at 0.59 Å beneath it as cut"}, "method": {"name": "r²SCAN+rVV10 on a slab, with HSE06 for the band edges that are marked so", "program": "dft", "known_error": "In our tests on ten faces, ionisation energies were on average 0.4 eV off in HSE06 and 0.8 in r²SCAN, and up to 1.1 and 1.7 too low (MgO), and seven faces' affinities 0.3 and 0.4 eV off on average, and up to 0.9 and 1.2; the surface energy is untested."}, "notes": ["The band edges are the crystal's own, and leave out the face's states in the gap.", "The cut breaks 2.5 Bi–Cl (2.66 to 2.74 Å) bonds per nm², for the two new faces together.", "The slab is bare and stoichiometric. A learned potential (PET-OMat) chose its cut and starting positions, from which r²SCAN+rVV10 relaxed it, with its middle held. A reconstruction may have been missed.", "The remaining notes are on the crystal's structure and ground state.", "In our tests on compounds of Rh, Ir, Pd, Pt or Au with oxygen or a halogen, the gap in r²SCAN+rVV10 was typically 30 to 50% narrower than HSE06's, which may itself be too wide."], "caution": "Some of these results are doubtful; see the notes after them.", "values": {"surface_energy_J_per_m2": 0.19, "ionisation_energy_eV": 8.15, "electron_affinity_eV": 6.28, "ionisation_energy_hse06_eV": 8.69, "electron_affinity_hse06_eV": 5.95, "gap_at_face_eV": 1.76, "filled_surface_states_above_valence_top_eV": 0.11, "tensile_surface_stress_averaged_over_directions_N_per_m": 0.1, "outer_atoms_move_out_from_slab_middle_A": {"Cl": 0.07}}, "structure": {"cell": {"a": 6.869, "b": 10.105, "c": 13.688, "alpha": 105.51, "beta": 94.56, "gamma": 109.81}, "sites": [["Bi", "2i", 0.0259, 0.6866, 0.1297], ["Bi", "2i", 0.4069, 0.0737, 0.3791], ["Au", "1a", 0, 0, 0], ["Au", "1h", 0.5, 0.5, 0.5], ["Au", "2i", 0.2987, 0.6358, 0.7672], ["Cl", "2i", 0.0114, 0.942, 0.2754], ["Cl", "2i", 0.0472, 0.4661, 0.2176], ["Cl", "2i", 0.2249, 0.2857, 0.4896], ["Cl", "2i", 0.2427, 0.9522, 0.5146], ["Cl", "2i", 0.246, 0.9024, 0.0342], ["Cl", "2i", 0.2575, 0.1995, 0.9767], ["Cl", "2i", 0.2503, 0.8445, 0.7537], ["Cl", "2i", 0.2688, 0.5657, 0.0206], ["Cl", "2i", 0.2714, 0.6209, 0.4983], ["Cl", "2i", 0.342, 0.4218, 0.7739], ["Cl", "2i", 0.3564, 0.2619, 0.2473], ["Cl", "2i", 0.4086, 0.8145, 0.261]], "relaxed_in": "r²SCAN+rVV10", "starting_structure": "a measured one from the Crystallography Open Database", "slab": {"atoms": 128, "thickness_A": 21.3, "surface_cell": {"a": 10.11, "b": 15.8, "gamma": 94.8}}}, "ground_state": {"method": "r²SCAN+rVV10", "program": "dft", "energy_above_hull_meV_per_atom": 0, "magnetic_order": "none"}, "notes_on_the_results": {"notes": ["Relaxing moves Cl atoms by up to 2.3 Å, so the values are of a face that has rearranged, and may no longer end as it was cut.", "The values leave out spin–orbit coupling, which takes the crystal's gap from 1.87 to 1.83 eV, and can move both band edges.", "Another cut of this face gives 0.24 J/m²."]}, "run_times": {"this_property": ["The learned potential PET-OMat, first guess at the structure, which DFT may not use (32 atoms): 12 s on 4 vCPUs (Intel Xeon).", "The learned potential PET-OMat, screening and relaxations of candidate slabs, 5 runs: from 3.0 min (at most 128 atoms, 1 face) to 8.8 min (at most 128 atoms, 13 faces) on 16 vCPUs, summing to 24 min.", "r²SCAN+rVV10 relaxation in a fixed cell, 7 runs (cell with vacuum): from 2.0 min (64 atoms, 4 k-points, 9 steps) to 9.5 min (192 atoms, 4 k-points, 11 steps) on 16 vCPUs, summing to 32 min.", "r²SCAN+rVV10 single point, 26 runs: from 10 s (32 atoms, 12 k-points) to 8.8 min (96 atoms, 24 k-points, cell with vacuum) on 16 vCPUs, summing to 61 min.", "r²SCAN+rVV10 single point with band energies, 5 runs: from 14 s (32 atoms, 18 k-points, bands at 1 k-point) to 10 min (192 atoms, 4 k-points, bands at 10 k-points, cell with vacuum) on 16 vCPUs (Intel Xeon), summing to 19 min.", "HSE06 single point with band energies (32 atoms, 8 k-points, bands at 3 k-points): 43 s on 32 vCPUs (Intel Xeon).", "HSE06 single point, 3 runs (cell with vacuum): from 5.2 min (96 atoms, 2 k-points) to 23 min (96 atoms, 4 k-points) on 16 vCPUs (Intel Xeon), summing to 41 min.", "Together these used 48 vCPU-hours.", "These runs were for 8 cuts of its faces together."]}}